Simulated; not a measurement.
{"formula": "NbS2", "space_group": "R-3m", "property": "electron–phonon coupling and superconductivity", "method": {"name": "An attempt at harmonic phonons and their coupling to the electrons by linear response in r²SCAN, without spin–orbit coupling", "program": "dft", "known_error": "In our tests, several metals that have been made had an imaginary phonon in PBEsol, and of the 48 that didn't, three had one in r²SCAN."}, "notes": ["The second relaxation and the linear response have no dispersion forces."], "caution": "The crystal's structure or ground state is in some doubt; see the notes after the results.", "values": {"electron_phonon_coupling_lambda": null, "superconducting_temperature_K": null}, "structure": {"cell": {"a": 3.373, "c": 18.238}, "sites": [["Nb", "3a", 0, 0, 0], ["S", "6c", 0, 0, 0.2495]], "relaxed_in": "r²SCAN+rVV10", "starting_structure": "a calculated one from the Materials Project"}, "ground_state": {"method": "r²SCAN+rVV10", "program": "dft", "energy_above_hull_meV_per_atom": 50, "magnetic_order": "none"}, "notes_on_the_results": {"notes": ["No value is given. In r²SCAN it has an imaginary harmonic phonon, of 10.9i meV at q = (0.2, 0.2, 0) in the reciprocal axes of the cell that is given. The crystal may distort, or be held by its atoms' own motion, or the functional may be wrong. In that phonon, Nb has 89% of the atoms' mean square displacement and S 11%. That displacement is 93% in the plane of a and b. Of the mean square motion between Nb and its nearest neighbours (S), 22% is along the bonds and the rest across them. The run stops at the first phonon past about 2.5i meV, so any that it hadn't reached may be more strongly imaginary. For the linear response, the crystal was first relaxed again in r²SCAN, where its volume is 4.6% larger and its cell's proportions change by 3%.", "The remaining notes are on the crystal's structure and ground state.", "The crystal lies 50 meV per atom above another structure of this formula, one from the Materials Project in space group P6_3/mmc."]}, "run_times": {"this_property": ["r²SCAN single point (3 atoms, 196 k-points): 4 s on 4 vCPUs (AMD EPYC).", "r²SCAN relaxation (3 atoms, 722 k-points, 6 steps): 8 s on 4 vCPUs (AMD EPYC).", "r²SCAN relaxation (3 atoms, 4,000 k-points, 2 steps): 10 s on 16 vCPUs (AMD EPYC).", "r²SCAN DFPT electron–phonon coupling with its ground state, Boltzmann resistivity and Eliashberg equations, stopped early after an imaginary phonon (3 atoms, 675 k-points, 25-point q-mesh): 5.5 min on 16 vCPUs (AMD EPYC).", "Together these used 92 vCPU-minutes."]}}